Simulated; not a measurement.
{"formula": "Cu3AsSe2S2", "space_group": "Fmm2", "property": "surface energy and work function", "of": {"face": "(0 1 0)", "terminations": ["Cu2Se2, with CuAsS2 at 1.93 Å beneath it as cut", "CuAsS2, with Cu2Se2 at 1.93 Å beneath it as cut"]}, "method": {"name": "r²SCAN on a slab", "program": "dft", "known_error": "In our r²SCAN tests, work functions were 0.2 eV too low on average and up to 0.7 (37 faces of 16 crystals), and five elements' mean surface energies within 21% of measurement; compounds' are untested."}, "notes": ["The surface stress is rough: in our test on one face of a metal, it went from 0.8 to 1.9 N/m with the mesh and the thickness.", "The cut breaks 4.9 Cu–S (2.26 Å), 2.4 As–Se (2.41 Å) and 2.4 Cu–Se (2.42 Å) bonds per nm², for the two new faces together.", "The slab's two sides differ, so its energy and stress are their means, and any pair of numbers is in the order of the terminations.", "The slab is bare and stoichiometric. A learned potential (PET-OMat) chose its cut and starting positions, from which r²SCAN relaxed it, with its middle held. A reconstruction may have been missed, and no other thickness was tried.", "The remaining notes are on the crystal's structure and ground state.", "r²SCAN puts Cu's and Ag's filled d levels too high, so such a compound's gap is typically 0.6 to 1.1 eV too narrow, and can close."], "caution": "Some of these results are doubtful; see the notes after them.", "values": {"mean_surface_energy_J_per_m2": 0.31, "work_function_eV": [5.59, 5.5], "mean_tensile_surface_stress_averaged_over_directions_N_per_m": 1.2, "outer_atoms_move_out_from_slab_middle_A": [{"Se": {"least": -0.11, "greatest": 0.46}, "Cu": -0.63}, {"S": 0.0, "Cu": -0.43, "As": 0.15}]}, "structure": {"cell": {"a": 7.592, "b": 7.703, "c": 10.787}, "sites": [["Cu", "4a", 0, 0, 0], ["Cu", "8b", 0.25, 0.25, 0.2241], ["As", "4a", 0, 0, 0.4894], ["Se", "8c", 0, 0.245, 0.8598], ["S", "8d", 0.2529, 0, 0.1151]], "relaxed_in": "r²SCAN", "starting_structure": "a calculated one from the Open Quantum Materials Database", "slab": {"atoms": 24, "thickness_A": 11.6, "surface_cell": {"a": 6.6, "b": 6.6, "gamma": 109.7}}}, "ground_state": {"method": "r²SCAN", "program": "dft", "energy_above_hull_meV_per_atom": 28, "magnetic_order": "none"}, "notes_on_the_results": {"notes": ["The atoms of so soft a crystal can stay where the learned potential left them, with forces under the limit, so the outer atoms' moves are unsure."]}, "run_times": {"this_property": ["The learned potential PET-OMat, first guess at the structure, which DFT may not use (8 atoms): 9 s on 4 vCPUs (AMD EPYC).", "The learned potential PET-OMat, screening and relaxations of candidate slabs, 4 runs (at most 112 atoms): from 24 s (1 face) to 4.1 min (13 faces) on 16 vCPUs, summing to 6.1 min.", "r²SCAN relaxation in a fixed cell, 3 runs (cell with vacuum): from 46 s (24 atoms, 36 k-points, 6 steps) to 2.7 min (48 atoms, 28 k-points, 5 steps) on 16 vCPUs (AMD EPYC), summing to 4.2 min.", "r²SCAN single point, 6 runs: from 22 s (8 atoms, 1,458 k-points) to 1.8 min (16 atoms, 650 k-points) on 16 vCPUs, summing to 5.9 min.", "Together these used 4.3 vCPU-hours.", "These runs were for 3 cuts of its faces together."]}}